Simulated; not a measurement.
{"defect": "interstitial C", "place": "0.8 Å into the amorphous InGaZnO₄ from interface 1, amorphous InGaZnO₄ under amorphous Al₂O₃", "stack": "amorphous Al₂O₃ on amorphous InGaZnO₄", "series": ["an interstitial at one place by the interface (at atom O134) in a stack of amorphous Al₂O₃ on amorphous InGaZnO₄, by its element"], "model": "The clean cell has 270 atoms and is 11.0 × 11.0 Å in the plane. It repeats 14 Å of amorphous InGaZnO₄ and 11 Å of amorphous Al₂O₃, with no vacuum. The periodic stack has 14 Å of amorphous InGaZnO₄ and 11 Å of amorphous Al₂O₃, with two abrupt interfaces and no hydrogen. Both glasses were melted and quenched together, with walls to keep their cations from mixing, on the learned potential NEP89, and then annealed on the learned potential PET-MAD, while a restraint kept the layers from polarising along the normal. This one was chosen from 8 that r²SCAN relaxed, by their energies, gaps, built-in fields and odd coordinations. r²SCAN aged it by keeping whichever of 630 local disturbances lowered it, and relaxed its atoms and its period at a fixed area. The disorder of so small a cell leaves a built-in field of about 0.4 V/nm in the amorphous InGaZnO₄, in r²SCAN. It is one model of many possible local structures.", "method": "Plane-wave PAW DFT in our DFT code, with waves that fade out about a cutoff of 510 eV and end at 561, the one k-point (¼, ¼, ¼) and 0.01 eV of Gaussian smearing. The meta-GGA r²SCAN and the screened hybrid HSE06 each relaxed all the atoms, at a fixed lattice. The learned potential PET-MAD, which knows no charge, relaxed 76 starts near this site and proposed 28 forms. Rough neutral single points, and then the relaxed states' orbitals, suggested which charges could be stable with the Fermi level between about 0.0 and 4.2 eV on HSE06's scale below. No charge past ±4 was tried, nor past ±2 in a cell that differs from the clean one only by an O atom or an added H. r²SCAN relaxed the likeliest forms, and some that were built by rule, with the charge +2, +1, 0 or −1. In each charge that it held, it also relaxed any new form among the lowest two that another learned potential found from those forms and 32 or more distortions. That search had two rounds, whose starts and forms are counted together, repeats included. The second had more and other distortions, and handed up to twice as many forms to r²SCAN. HSE06 relaxed the lowest of them and further starts, with the charge +2 or +1. Each charge's lowest state was then solved again, in every functional, with a free spin and a search for lower electronic states. A charge counts only if it stays at the defect. Its periodic images are removed by this study's own solution of Komsa and Pasquarello's model, with a Gaussian charge and a fitted dipole between layers of calculated permittivity, lined up at the far atoms. As a check, HSE06 relaxed each state again in a cell of twice the area, without that search. A layer's band edges are calculated apart, in the same functional on a k-mesh, and lined up by the potential at its inner atoms. They are the bulk material's, and lack a thin layer's confinement, though a monolayer's are those of the lone sheet. A crystal's have r²SCAN's shift from spin–orbit coupling, which nothing else has, and a glass's lie in the tails of its bands. No energy has vibrations or temperature.", "known_errors": "Against 10 measured levels of dangling bonds at Si and SiC under SiO₂, HSE06 was 0.58 eV off on average (28% of the gap). That failed our check, as it did no better between like cases than predicting no change. On Si its +1/0 levels were on average 0.31 eV too low (28%), and its 0/−1 levels 0.13 eV too high (12%). On SiC those of a C adatom over a second-layer C, which may not be the measured centre, were 2.01 eV too high (62%). Against 46 measured levels of main-group defects in bulk crystals, placed in the middle of such stacks' channels, HSE06 gave a value for 43, and was 0.13 eV off on average (7% of the gap). That missed our marks, but beat predicting no change between like cases. Against 24 measured levels of transition metals placed likewise, HSE06 was 0.18 eV off on average (13% of the gap). That passed our check. Against 9 measured levels in insulators, which are less surely assigned, HSE06 gave a value for 7, and was 0.54 eV off on average (8% of the insulator's calculated gap), mostly too low. That missed our marks, but beat predicting no change between like cases. Against 36 measured valence offsets at insulators, HSE06 was 0.73 eV off on average (36% of their size), mostly too low. That missed our marks, but beat predicting no change between like cases. HSE06's isotropic hyperfine couplings were a median of 22% from 9 measured ones. That missed our marks, but beat predicting no change between like cases. This stack's HSE06 barrier for holes from amorphous InGaZnO₄ into amorphous Al₂O₃, as a mean over its interfaces, is 1.21 eV (127%) under one laboratory's measurement, and has the opposite sign, so which side's band edge is the higher is probably wrong here. A 4×4 k-mesh moved r²SCAN's formation energies of seven defects by up to 0.03 eV (about 1%) in a stack on Si that is 12 Å wide, and a Si vacancy's by 0.18 eV (about 5%) in one of 11 Å. The search for forms had one round unless the method says two, and it can miss a lower one, above all in a glass. After one round, a harder search put some charge over 0.1 eV lower in r²SCAN in 18 of 70 random defects, by 0.55 eV on average (19% of those formation energies) and up to 1.3. After two, a third round did so in 8 of 50 others, by 0.47 eV on average (23% of those formation energies) and up to 1.0. A state with fewer than two unpaired electrons had our DFT code's light search for lower electronic states, and its standard one lowered none of 180 such states. In 139 defects, VASP's r²SCAN levels on the same structures differed by 0.02 eV on average (0.8% of the first layer's HSE06 gap).", "notes": ["In a cell of twice the area, charge +2 relaxed to other bonds, which is part of its change there.", "None of the other charges that were tried gave HSE06 a deep level in that range. This cell can't show a shallow level.", "In HSE06 the valence band of amorphous Al₂O₃ reaches into the gap of amorphous InGaZnO₄, to 0.40 eV, so a level or a Fermi level under that lies in that band."], "conventions": "Edges, levels and orbitals count from each functional's own valence edge of amorphous InGaZnO₄, where that layer comes nearest to the defect. A formation energy has the Fermi level there, and exchanges atoms with graphite. A solid element has its r²SCAN structure, a dense k-mesh, and no spin unless it's Cr, Mn, Fe, Co or Ni. Atoms keep their numbers in the clean stack. The near atoms' places count from the defect's centre, with z across the layers. Each is at its periodic image nearest that, so a bond may cross the cell's edge. An IAO charge is an atom's charge in our DFT code's intrinsic atomic orbitals.", "band_edges_eV": {"HSE06": {"amorphous InGaZnO₄": {"valence": 0.0, "conduction": 2.62}, "amorphous Al₂O₃": {"valence": 0.4, "conduction": 5.83}}, "HISS": {"amorphous InGaZnO₄": {"valence": 0.0, "conduction": 3.55}, "amorphous Al₂O₃": {"valence": 0.33, "conduction": 6.84}}, "TASK": {"amorphous InGaZnO₄": {"valence": 0.0, "conduction": 2.47}, "amorphous Al₂O₃": {"valence": 0.3, "conduction": 6.42}}, "r²SCAN": {"amorphous InGaZnO₄": {"valence": 0.0, "conduction": 1.51}, "amorphous Al₂O₃": {"valence": 0.37, "conduction": 4.74}}}, "lowest held charges as the Fermi level rises through the gap of amorphous InGaZnO₄": {"HSE06": ["+2"], "HISS": ["+2"], "TASK": ["+2"], "r²SCAN": ["+2"]}, "charge_states": [{"charge": "+2", "formation_energy_eV": {"HSE06": -2.81, "HISS": -3.77, "r²SCAN": -1.15}, "in_HSE06": {"net_spin_moment_mu_B": 0, "atoms": [{"atom": "C271", "bonds_angstrom": {"O84": 1.116, "Ga14": 2.148}, "bond_angles_degrees": [166.3], "iao_charge": 0.37}, {"atom": "Ga7", "bonds_angstrom": {"O225": 1.838, "O102": 1.914, "O117": 1.953, "O119": 1.97, "O83": 2.095}, "iao_charge": 1.13, "iao_charge_in_the_clean_stack": 1.17}, {"atom": "O84", "bonds_angstrom": {"C271": 1.116}, "iao_charge": -0.08, "iao_charge_in_the_clean_stack": -0.89}, {"atom": "Ga14", "bonds_angstrom": {"O264": 1.811, "O260": 1.866, "O268": 1.957, "O138": 2.032, "C271": 2.148}, "iao_charge": 1.02, "iao_charge_in_the_clean_stack": 1.07}, {"atom": "In31", "bonds_angstrom": {"O130": 2.008, "O70": 2.039, "O112": 2.094, "O206": 2.295, "O106": 2.472}, "iao_charge": 1.25, "iao_charge_in_the_clean_stack": 1.25}, {"atom": "O117", "bonds_angstrom": {"Ga8": 1.864, "Ga7": 1.953, "In25": 2.272}, "bond_angles_degrees": [94.5, 98.9, 106.6], "iao_charge": -0.79, "iao_charge_in_the_clean_stack": -0.82}, {"atom": "Zn59", "bonds_angstrom": {"O112": 1.887, "O266": 1.945, "O224": 2.138, "O241": 2.161}, "bond_angles_degrees": [76.9, 78.4, 110.1, 111.7, 132.2, 150.2], "iao_charge": 1.5, "iao_charge_in_the_clean_stack": 1.52}], "new_bonds_angstrom": {"Ga6–O258": 2.07, "Ga7–O83": 2.1, "Ga7–O117": 1.95, "Ga8–O130": 2.26, "Ga14–O268": 1.96, "Ga14–C271": 2.15, "Zn59–O224": 2.14, "O84–C271": 1.12}, "broken_bonds_angstrom": {"Ga7–O84": 3.1, "Ga14–O84": 3.24, "In31–O117": 2.58, "Zn59–O84": 3.03}, "largest_move_of_a_host_atom_angstrom": {"within 5 Å": 1.28, "beyond": 0.44}, "localised_orbitals": [{"eV": 4.06, "spin": "both", "filling": 0.0, "share_on_the_near_atoms": 0.44, "largest_shares": {"C271": 0.22, "O84": 0.1}}, {"eV": 4.24, "spin": "both", "filling": 0.0, "share_on_the_near_atoms": 0.49, "largest_shares": {"C271": 0.27, "O84": 0.12}}, {"eV": 4.57, "spin": "both", "filling": 0.0, "share_on_the_near_atoms": 0.73, "largest_shares": {"C271": 0.42, "O84": 0.19}}], "included_correction_for_periodic_images_eV": 0.24, "near_atoms_angstrom": {"C271": [0.0, 0.0, 0.0], "O84": [0.97, -0.3, -0.45], "Ga14": [-2.01, 0.65, 0.38], "O62": [-0.42, -2.03, 1.59], "O138": [-1.95, 0.74, -1.64], "O225": [1.63, 2.23, 1.12], "O260": [-2.18, -0.1, 2.08], "O115": [0.36, 0.56, 2.98], "Al182": [0.76, -1.21, 2.71], "Zn59": [-0.82, -2.0, -2.21], "O113": [2.3, -0.47, 2.09], "O264": [-1.88, 2.44, 0.64], "O112": [0.22, -3.13, -1.12], "O241": [0.45, -0.6, -3.25], "O102": [2.01, 1.78, -2.04], "Al146": [1.95, 1.25, 2.54], "Ga7": [2.76, 2.23, -0.33], "O266": [-2.66, -1.88, -1.57], "O268": [-3.81, -0.07, 0.16], "O119": [3.93, 0.66, -0.09], "O224": [-1.88, -1.64, -4.03], "O117": [2.36, 4.12, -0.6], "In25": [1.37, 4.38, 1.43], "In31": [1.28, -4.83, -1.73], "O130": [3.1, -4.27, -1.08], "O83": [4.52, 3.06, 0.44], "O106": [-0.02, 5.49, 0.26], "O70": [0.27, 4.82, -2.87], "O206": [1.63, -3.85, -3.78], "Ga8": [4.09, 4.8, -0.44]}}, "change of HSE06's formation energy in a cell of twice the area, eV": -0.02, "higher_forms_without_the_electronic_search": {"r²SCAN": [{"eV_higher": 0.4, "net_spin_moment_mu_B": 0, "new_bonds_angstrom": {"Ga6–O258": 2.06, "Ga7–O83": 2.07, "Ga7–O117": 1.96, "Ga8–O130": 2.2, "Ga14–O268": 1.98, "Zn44–O104": 2.23, "Zn59–O224": 2.12, "O84–C271": 1.13}, "broken_bonds_angstrom": {"Ga7–O84": 3.47, "Ga14–O84": 2.37, "Zn59–O84": 3.09}}, {"eV_higher": 0.58, "net_spin_moment_mu_B": 0, "new_bonds_angstrom": {"Ga2–C271": 2.04, "Ga6–O258": 2.01, "Ga7–O83": 2.25, "Ga7–O117": 1.95, "Ga14–O268": 2.11, "In31–O218": 2.39, "Zn44–O104": 2.3, "Zn59–O224": 2.05, "O84–C271": 1.25, "O112–C271": 1.34}, "broken_bonds_angstrom": {"Ga2–O72": 3.47, "Ga7–O84": 3.58, "In31–O112": 3.55, "Zn41–O132": 2.53, "Zn59–O84": 3.08}}, {"eV_higher": 0.61, "net_spin_moment_mu_B": 0, "new_bonds_angstrom": {"In40–C271": 2.15, "O105–C271": 1.31, "O130–C271": 1.27}, "broken_bonds_angstrom": {"In40–O105": 3.13, "In40–O130": 2.87, "O82–Al171": 2.4}}, {"eV_higher": 0.72, "net_spin_moment_mu_B": 0, "new_bonds_angstrom": {"Ga6–O258": 2.12, "Ga7–O83": 2.13, "Ga7–O117": 1.99, "O62–C271": 1.34, "O84–C271": 1.28, "Al182–O196": 2.17, "Al182–C271": 2.08}, "broken_bonds_angstrom": {"Ga7–O84": 3.7, "Zn59–O84": 2.79, "O62–Al182": 2.89}}, {"eV_higher": 1.3, "net_spin_moment_mu_B": 0, "new_bonds_angstrom": {"Zn60–O126": 2.13, "O82–Al176": 2.06, "O105–C271": 1.36, "O134–C271": 1.25, "Al149–O246": 1.78, "Al182–C271": 2.08}, "broken_bonds_angstrom": {"In40–O105": 3.48, "Zn60–O129": 2.88, "O82–Al149": 3.28, "O134–Al149": 2.73, "O134–Al171": 2.74, "Al156–O210": 2.41, "Al188–O229": 2.84}}, {"eV_higher": 1.39, "net_spin_moment_mu_B": 0, "new_bonds_angstrom": {"Ga18–O129": 2.11, "Zn47–O268": 2.27, "Zn60–O126": 2.12, "O82–Al176": 1.98, "O105–Al153": 1.92, "O134–C271": 1.15, "Al149–O246": 1.76}, "broken_bonds_angstrom": {"In40–O105": 3.48, "Zn60–O129": 2.99, "O82–Al149": 3.37, "O134–Al149": 2.95, "O134–Al171": 2.57, "O134–Al179": 2.49, "Al188–O229": 2.88}}, {"eV_higher": 1.48, "net_spin_moment_mu_B": 0, "new_bonds_angstrom": {"Ga6–O258": 2.17, "Zn60–O126": 2.21, "O82–C271": 1.34, "O134–C271": 1.29, "Al149–O246": 1.86, "Al149–C271": 2.07}, "broken_bonds_angstrom": {"In40–O246": 2.61, "Zn60–O129": 2.71, "O82–Al149": 2.92, "O82–Al153": 2.53, "O134–Al149": 3.01, "Al188–O229": 2.54}}, {"eV_higher": 1.69, "net_spin_moment_mu_B": 0, "new_bonds_angstrom": {"Ga6–O258": 2.17, "O105–C271": 1.33, "O134–C271": 1.26, "Al149–O246": 1.9, "Al182–C271": 2.02}, "broken_bonds_angstrom": {"In40–O105": 3.0, "O82–Al171": 2.92, "O134–Al149": 2.49, "O134–Al171": 2.72, "Al156–O210": 2.42, "Al176–O228": 2.35, "Al188–O229": 2.81}}]}}], "charges_tried_and_not_held": {"HSE06": {"+1": "an electron lay in the stack's own empty states, wholly or in part"}, "r²SCAN": {"−1": "an electron lay in the stack's own empty states, wholly or in part"}}, "agreement_of_the_functionals": {"formation_energies_of_one_sign": "1 of 1"}, "run_times": ["r²SCAN relaxation in our DFT code (270 atoms): 71 s on 16 vCPUs (AMD EPYC).", "search of the defect's forms with the learned potential PET-MAD, 2 runs (271 atoms): 574 to 782 s each on 16 vCPUs (AMD EPYC, Intel Xeon).", "r²SCAN single point with a search for lower states in our DFT code (270 atoms): 135 s on 16 vCPUs (AMD EPYC).", "r²SCAN rough single points on the proposed forms in our DFT code, 8 runs (271 atoms): 53 to 244 s each on 16 vCPUs (AMD EPYC, AMD EPYC 9755, Intel Xeon Platinum 8375C).", "r²SCAN relaxation in our DFT code, 29 runs (270 to 271 atoms): 13 to 25 s each on one H100.", "relaxations with a learned potential, and not DFT, 4 runs (271 atoms): 11 to 21 s each on one shared H100.", "r²SCAN single point with a search for lower states in our DFT code, 2 runs (271 atoms): 13 to 14 s each on one H100.", "HSE06 relaxation in our DFT code (270 atoms): 19 s on one H200.", "HSE06 single point with a search for lower states in our DFT code (270 atoms): 35 s on one H200.", "HSE06 relaxation in our DFT code, 3 runs (271 to 541 atoms): 20 to 48 s each on one H100.", "HSE06 single point with a search for lower states in our DFT code (271 atoms): 44 s on one H100.", "HISS single point with a search for lower states in our DFT code, 2 runs (270 to 271 atoms): 60 to 63 s each on one H100.", "TASK single point with a search for lower states in our DFT code (271 atoms): 13 s on one H100.", "TASK single point with a search for lower states in our DFT code (270 atoms): 129 s on 16 vCPUs (AMD EPYC).", "HSE06 relaxation in our DFT code (540 atoms): 555 s on 60 vCPUs (Intel Xeon)."]}